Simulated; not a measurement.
{"material": "amorphous Si₀.₈La₀.₂O₁.₉ on Ge", "family": "amorphous insulators on silicon, germanium and other cubic channels", "design": {"channel": "Ge", "host": "Si", "guest": "La", "share": 0.2, "nitrogen": 0}, "what": "one periodic stack of amorphous Si₀.₈La₀.₂O₁.₉ and Ge(001), with two interfaces", "formula": "La10Ge88O111Si40", "method": "A stack is periodic, with two abrupt interfaces on Ge(001), and has no native oxide, interlayer, hydrogen or fixed charge. The insulator has just enough extra anions to take the electrons of the faces' cut bonds. The insulator was melted and quenched between the faces by the learned potential PET-MAD, with every mass set to 25 u, under restraints that keep the channel whole, its back bonds free of anions, the anions apart and the film unpolarised. Then r²SCAN relaxed it for up to about eight steps at one k-point, with the channel's inner planes held, and lined up the two sides by the potentials at their atoms. The insulator's edges are medians over 6 cells of the glass alone, which PET-MAD quenched and r²SCAN relaxed. They are from PBE0 with 1/ε∞ of exact exchange, in one snapshot of PET-MAD's zero-point and 300 K vibrations. The channel's edges are HSE06's at r²SCAN's lattice, with the valence edge raised as spin–orbit coupling raises r²SCAN's. The code is our DFT code, but for the channel's lattice and spin–orbit shift and the glass's ε∞, which are VASP's.", "check_against_measurements": {"summary": "This method failed its check, against internal photoemission from one group on 12 channels and photoemission from seven groups on silicon. Between channels, a change in the insulator's conduction edge over the channel's valence edge was 0.68 eV off (root mean square), where 0.5 was allowed and predicting no change gives 0.70. A change of insulator was 0.69 eV off for electrons, against 0.64, and 0.87 for holes, against 0.92. Without silica, both were about twice as far off as predicting no change. Against internal photoemission, the conduction edges of insulators other than silica lay 0.5 eV too low on silicon, on average, and 0.5 eV too high on germanium. Barriers for holes were 0.7 eV too high on average, and Al₂O₃'s and HfO₂'s on silicon 0.9 to 2.3 eV too high. Nine of the alloy channels weren't compared, SiGe among them. The channel's gap, which the barrier for electrons subtracts, is unchecked, as are the density, the permittivity and the bonds.", "properties": {}}, "caveats": ["The potential feels no long-range field, and it sets where the ions near the interface end up, and so the interface's dipole. Melting eight pairs again in r²SCAN moved their mean barriers by up to 0.7 eV, and the standard errors leave that out.", "A stack has a gap if r²SCAN gives it over 0.3 eV at its one k-point. The others are averaged in, and the mean is unsound if they are the majority.", "By our own rule, a cell is partly crystallised if its cations' strongest Bragg peak is over half a perfect crystal's. Glassy ones have 0.15 to 0.4 of it, and some lie between.", "The hybrid's gaps of these glasses can miss those of real films by about 2 eV either way. Silica's is 9.9 eV against a measured 8.9 (Afanas'ev and Stesmans, 2000)."], "this_stack": {"electron_barrier_ev": 3.471, "hole_barrier_ev": 4.079, "r2scan_gap_at_one_k_point_ev": 0.84}, "mean_of_all_stacks": {"electron_barrier_ev": 4.146, "hole_barrier_ev": 3.404, "percent_with_a_gap": 70.0}, "partly_crystallised": false, "strongest_bragg_peak_of_the_cations": 0.197, "mean_atom_of_the_channel_faces": {"bonds_to_insulator_anions": 2.0, "bonds_to_insulator_cations": 0.062, "bonds_along_the_face": 0.0, "share_with_under_four_bonds": 0.0}, "largest_force_left_ev_angstrom": 0.9, "quench_ps": 13.8, "structure_from_learned_potential": {"lattice_angstrom": [[11.361, 0.0, 0.0], [0.0, 11.361, 0.0], [0.0, 0.0, 33.511]], "sites_fractional": [["Ge", 0.0401, 0.0228, 0.4217], ["Ge", 0.2396, 0.2394, 0.4185], ["Ge", 0.0247, 0.5311, 0.4173], ["Ge", 0.2333, 0.7346, 0.4287], ["Ge", 0.4946, 0.0142, 0.4232], ["Ge", 0.7077, 0.2417, 0.4231], ["Ge", 0.5082, 0.5145, 0.4245], ["Ge", 0.7371, 0.7712, 0.4341], ["Ge", 0.1298, 0.3831, 0.3789], ["Ge", 0.3685, 0.1221, 0.3769], ["Ge", 0.1304, 0.8714, 0.3811], ["Ge", 0.3794, 0.6389, 0.3834], ["Ge", 0.61, 0.3781, 0.378], ["Ge", 0.8744, 0.1278, 0.3876], ["Ge", 0.6176, 0.8769, 0.384], ["Ge", 0.8619, 0.637, 0.3857], ["Ge", 0.9969, 0.2522, 0.341], ["Ge", 0.2484, 0.9945, 0.3373], ["Ge", 0.9947, 0.7506, 0.3406], ["Ge", 0.259, 0.5066, 0.3396], ["Ge", 0.495, 0.2468, 0.3369], ["Ge", 0.7508, 0.0018, 0.3422], ["Ge", 0.5011, 0.7546, 0.3393], ["Ge", 0.7494, 0.502, 0.3407], ["Ge", 0.125, 0.125, 0.2966], ["Ge", 0.375, 0.375, 0.2966], ["Ge", 0.125, 0.625, 0.2966], ["Ge", 0.375, 0.875, 0.2966], ["Ge", 0.625, 0.125, 0.2966], ["Ge", 0.875, 0.375, 0.2966], ["Ge", 0.625, 0.625, 0.2966], ["Ge", 0.875, 0.875, 0.2966], ["Ge", 0.0, 0.0, 0.2543], ["Ge", 0.25, 0.25, 0.2543], ["Ge", 0.0, 0.5, 0.2543], ["Ge", 0.25, 0.75, 0.2543], ["Ge", 0.5, 0.0, 0.2543], ["Ge", 0.75, 0.25, 0.2543], ["Ge", 0.5, 0.5, 0.2543], ["Ge", 0.75, 0.75, 0.2543], ["Ge", 0.125, 0.375, 0.2119], ["Ge", 0.375, 0.125, 0.2119], ["Ge", 0.125, 0.875, 0.2119], ["Ge", 0.375, 0.625, 0.2119], ["Ge", 0.625, 0.375, 0.2119], ["Ge", 0.875, 0.125, 0.2119], ["Ge", 0.625, 0.875, 0.2119], ["Ge", 0.875, 0.625, 0.2119], ["Ge", 0.0, 0.25, 0.1695], ["Ge", 0.25, 0.0, 0.1695], ["Ge", 0.0, 0.75, 0.1695], ["Ge", 0.25, 0.5, 0.1695], ["Ge", 0.5, 0.25, 0.1695], ["Ge", 0.75, 0.0, 0.1695], ["Ge", 0.5, 0.75, 0.1695], ["Ge", 0.75, 0.5, 0.1695], ["Ge", 0.125, 0.125, 0.1271], ["Ge", 0.375, 0.375, 0.1271], ["Ge", 0.125, 0.625, 0.1271], ["Ge", 0.375, 0.875, 0.1271], ["Ge", 0.625, 0.125, 0.1271], ["Ge", 0.875, 0.375, 0.1271], ["Ge", 0.625, 0.625, 0.1271], ["Ge", 0.875, 0.875, 0.1271], ["Ge", 0.0039, 0.9996, 0.0836], ["Ge", 0.2553, 0.2465, 0.0813], ["Ge", 0.9976, 0.5055, 0.0851], ["Ge", 0.2513, 0.7501, 0.083], ["Ge", 0.4909, 0.0087, 0.0812], ["Ge", 0.7513, 0.2464, 0.0875], ["Ge", 0.4954, 0.5038, 0.0844], ["Ge", 0.7482, 0.7511, 0.0836], ["Ge", 0.1256, 0.3822, 0.045], ["Ge", 0.3612, 0.1476, 0.0212], ["Ge", 0.1294, 0.8763, 0.0383], ["Ge", 0.3763, 0.6262, 0.0392], ["Ge", 0.6296, 0.3767, 0.0486], ["Ge", 0.8657, 0.1163, 0.0441], ["Ge", 0.6279, 0.8795, 0.0412], ["Ge", 0.8773, 0.632, 0.0407], ["Ge", 0.9768, 0.2695, 0.0103], ["Ge", 0.2825, 0.9593, 0.9914], ["Ge", 0.0161, 0.738, 0.9949], ["Ge", 0.2215, 0.524, 0.9998], ["Ge", 0.5494, 0.2463, 0.9987], ["Ge", 0.7989, 0.9497, 0.0009], ["Ge", 0.5023, 0.7566, 0.9964], ["Ge", 0.7697, 0.476, 0.0055], ["O", 0.1771, 0.6293, 0.6424], ["O", 0.4304, 0.5265, 0.5848], ["O", 0.6453, 0.5447, 0.4535], ["Si", 0.8821, 0.1555, 0.5197], ["O", 0.5937, 0.1364, 0.4366], ["O", 0.1098, 0.4096, 0.8478], ["O", 0.3862, 0.4149, 0.7194], ["Si", 0.3266, 0.436, 0.5957], ["O", 0.8068, 0.5698, 0.6275], ["Si", 0.7277, 0.1345, 0.9381], ["O", 0.8775, 0.3713, 0.6659], ["O", 0.436, 0.0054, 0.4722], ["O", 0.316, 0.3915, 0.7958], ["O", 0.7483, 0.843, 0.627], ["Si", 0.1307, 0.6975, 0.871], ["Si", 0.6034, 0.5774, 0.9307], ["O", 0.2946, 0.016, 0.6609], ["O", 0.8797, 0.3773, 0.9891], ["Si", 0.3634, 0.136, 0.6706], ["O", 0.0416, 0.6422, 0.5638], ["O", 0.7304, 0.3757, 0.896], ["Si", 0.7535, 0.224, 0.7823], ["O", 0.9394, 0.5796, 0.7853], ["Si", 0.7819, 0.0517, 0.7101], ["Si", 0.9247, 0.4071, 0.4994], ["O", 0.2841, 0.4595, 0.9572], ["O", 0.8525, 0.1876, 0.9219], ["O", 0.1933, 0.9941, 0.8671], ["Si", 0.2683, 0.914, 0.8998], ["O", 0.1637, 0.4505, 0.6956], ["O", 0.2119, 0.4859, 0.5715], ["O", 0.7921, 0.8234, 0.8929], ["O", 0.329, 0.2927, 0.9035], ["O", 0.8378, 0.7703, 0.7508], ["Si", 0.5407, 0.0926, 0.8117], ["O", 0.3906, 0.0943, 0.5513], ["O", 0.1522, 0.8534, 0.6329], ["O", 0.9686, 0.9707, 0.8953], ["Si", 0.4842, 0.8032, 0.665], ["Si", 0.7123, 0.7384, 0.8659], ["O", 0.6912, 0.5205, 0.9634], ["O", 0.1108, 0.9078, 0.7432], ["Si", 0.1218, 0.5894, 0.6859], ["Si", 0.0591, 0.0451, 0.8688], ["O", 0.4837, 0.3229, 0.9579], ["O", 0.9051, 0.2678, 0.4914], ["O", 0.0711, 0.0334, 0.6771], ["O", 0.5733, 0.4551, 0.5246], ["Si", 0.6693, 0.4679, 0.7803], ["Si", 0.0682, 0.5082, 0.5702], ["O", 0.6392, 0.8921, 0.5567], ["O", 0.3936, 0.8561, 0.9791], ["O", 0.0377, 0.1984, 0.968], ["Si", 0.4841, 0.876, 0.8508], ["O", 0.3565, 0.7545, 0.6533], ["Si", 0.6285, 0.7721, 0.5284], ["O", 0.0032, 0.7633, 0.8704], ["O", 0.3476, 0.3126, 0.5709], ["O", 0.668, 0.0598, 0.6068], ["Si", 0.5305, 0.998, 0.7213], ["O", 0.8824, 0.2352, 0.8015], ["O", 0.3192, 0.265, 0.4618], ["Si", 0.6471, 0.9174, 0.6057], ["Si", 0.0242, 0.9926, 0.7211], ["O", 0.5571, 0.2349, 0.5694], ["O", 0.8862, 0.9545, 0.7073], ["O", 0.9363, 0.9666, 0.5928], ["Si", 0.7709, 0.4822, 0.8704], ["O", 0.7721, 0.7093, 0.8239], ["Si", 0.985, 0.2349, 0.9249], ["La", 0.6366, 0.5168, 0.5888], ["La", 0.8985, 0.7736, 0.58], ["O", 0.7318, 0.2834, 0.6157], ["O", 0.3337, 0.5972, 0.7642], ["O", 0.1296, 0.142, 0.4354], ["O", 0.2756, 0.2371, 0.6868], ["O", 0.1242, 0.6324, 0.9804], ["O", 0.6242, 0.1452, 0.907], ["O", 0.8451, 0.0443, 0.4929], ["O", 0.6996, 0.6735, 0.5536], ["O", 0.473, 0.1104, 0.699], ["O", 0.5257, 0.0339, 0.7671], ["Si", 0.2869, 0.3802, 0.6878], ["O", 0.1418, 0.071, 0.6043], ["Si", 0.036, 0.4663, 0.8834], ["O", 0.7961, 0.1533, 0.677], ["O", 0.7986, 0.466, 0.5129], ["O", 0.2839, 0.2417, 0.9839], ["O", 0.7094, 0.6093, 0.8918], ["O", 0.5211, 0.8925, 0.6275], ["O", 0.6694, 0.7885, 0.4821], ["Si", 0.3926, 0.4703, 0.7656], ["O", 0.4059, 0.9184, 0.8894], ["O", 0.1392, 0.6629, 0.7247], ["O", 0.9777, 0.5808, 0.6766], ["La", 0.5446, 0.308, 0.8812], ["O", 0.1098, 0.5801, 0.8976], ["O", 0.0657, 0.1745, 0.8896], ["O", 0.7225, 0.5827, 0.7582], ["O", 1.0, 0.1392, 0.5457], ["O", 0.7658, 0.1832, 0.5463], ["O", 0.9926, 0.1121, 0.7453], ["O", 0.8501, 0.8789, 0.4394], ["O", 0.3996, 0.8417, 0.8148], ["O", 0.9077, 0.512, 0.8672], ["O", 0.6883, 0.2014, 0.9803], ["Si", 0.8284, 0.6635, 0.7815], ["O", 0.2214, 0.7806, 0.8958], ["O", 0.2806, 0.7534, 0.5769], ["Si", 0.3388, 0.3285, 0.9498], ["Si", 0.0032, 0.0878, 0.5913], ["Si", 0.007, 0.1737, 0.7886], ["La", 0.7737, 0.7383, 0.6904], ["Si", 0.9076, 0.9175, 0.4827], ["O", 0.032, 0.0707, 0.8221], ["O", 0.11, 0.2672, 0.7856], ["Si", 0.4211, 0.1954, 0.5826], ["O", 0.9534, 0.4591, 0.4564], ["O", 0.7203, 0.3471, 0.7608], ["O", 0.4228, 0.178, 0.6292], ["O", 0.324, 0.4147, 0.6424], ["O", 0.5569, 0.7004, 0.9503], ["Si", 0.1634, 0.9911, 0.6444], ["O", 0.0419, 0.9518, 0.4694], ["O", 0.5764, 0.7723, 0.8638], ["Si", 0.6832, 0.183, 0.5849], ["O", 0.574, 0.9825, 0.8393], ["O", 0.7054, 0.4705, 0.8272], ["O", 0.2878, 0.7653, 0.4771], ["O", 0.4096, 0.4882, 0.4633], ["La", 0.3546, 0.5899, 0.5184], ["O", 0.5129, 0.5016, 0.9068], ["O", 0.0081, 0.4527, 0.6098], ["O", 0.0241, 0.4285, 0.5323], ["O", 0.7541, 0.9992, 0.953], ["O", 0.9448, 0.1926, 0.6184], ["La", 0.3462, 0.8998, 0.5284], ["O", 0.4636, 0.8776, 0.7077], ["O", 0.8973, 0.8208, 0.5157], ["La", 0.1194, 0.4993, 0.784], ["O", 0.6631, 0.9725, 0.7032], ["La", 0.2465, 0.2498, 0.84], ["O", 0.1679, 0.6741, 0.8253], ["Si", 0.2446, 0.7454, 0.6237], ["Si", 0.9162, 0.4935, 0.6442], ["Si", 0.6714, 0.4519, 0.4903], ["O", 0.5296, 0.4657, 0.7779], ["La", 0.2568, 0.7852, 0.7712], ["O", 0.1306, 0.6211, 0.4419], ["La", 0.4757, 0.2174, 0.4934], ["O", 0.4875, 0.7452, 0.5267], ["O", 0.6505, 0.1888, 0.8135], ["Si", 0.8436, 0.2474, 0.6458], ["O", 0.5821, 0.7039, 0.6707], ["O", 0.9592, 0.7924, 0.9488], ["Si", 0.9306, 0.8349, 0.9036], ["O", 0.4327, 0.1684, 0.8278], ["O", 0.7558, 0.1167, 0.7511], ["O", 0.6689, 0.3174, 0.4707], ["O", 0.009, 0.3737, 0.9187], ["O", 0.2317, 0.9762, 0.9419]]}, "structure_after_r2scan": {"lattice_angstrom": [[11.361, 0.0, 0.0], [0.0, 11.361, 0.0], [0.0, 0.0, 33.511]], "sites_fractional": [["Ge", 0.0419, 0.0301, 0.4226], ["Ge", 0.2456, 0.2385, 0.419], ["Ge", 0.0312, 0.5261, 0.417], ["Ge", 0.2314, 0.7358, 0.427], ["Ge", 0.501, 0.0123, 0.4216], ["Ge", 0.7095, 0.2367, 0.4173], ["Ge", 0.5056, 0.5125, 0.4263], ["Ge", 0.7363, 0.7634, 0.4325], ["Ge", 0.137, 0.3821, 0.3783], ["Ge", 0.3692, 0.1193, 0.377], ["Ge", 0.1254, 0.8746, 0.3817], ["Ge", 0.3817, 0.6383, 0.3838], ["Ge", 0.6043, 0.3775, 0.3777], ["Ge", 0.8785, 0.1283, 0.3869], ["Ge", 0.6204, 0.8733, 0.3833], ["Ge", 0.8639, 0.6293, 0.3871], ["Ge", 0.0002, 0.253, 0.3404], ["Ge", 0.2471, 0.9933, 0.337], ["Ge", 0.9924, 0.7491, 0.3409], ["Ge", 0.2616, 0.5081, 0.3386], ["Ge", 0.4933, 0.2447, 0.3361], ["Ge", 0.7529, 0.0018, 0.3418], ["Ge", 0.5009, 0.754, 0.3384], ["Ge", 0.7473, 0.5009, 0.3406], ["Ge", 0.125, 0.125, 0.2966], ["Ge", 0.375, 0.375, 0.2966], ["Ge", 0.125, 0.625, 0.2966], ["Ge", 0.375, 0.875, 0.2966], ["Ge", 0.625, 0.125, 0.2966], ["Ge", 0.875, 0.375, 0.2966], ["Ge", 0.625, 0.625, 0.2966], ["Ge", 0.875, 0.875, 0.2966], ["Ge", 0.0, 0.0, 0.2543], ["Ge", 0.25, 0.25, 0.2543], ["Ge", 0.0, 0.5, 0.2543], ["Ge", 0.25, 0.75, 0.2543], ["Ge", 0.5, 0.0, 0.2543], ["Ge", 0.75, 0.25, 0.2543], ["Ge", 0.5, 0.5, 0.2543], ["Ge", 0.75, 0.75, 0.2543], ["Ge", 0.125, 0.375, 0.2119], ["Ge", 0.375, 0.125, 0.2119], ["Ge", 0.125, 0.875, 0.2119], ["Ge", 0.375, 0.625, 0.2119], ["Ge", 0.625, 0.375, 0.2119], ["Ge", 0.875, 0.125, 0.2119], ["Ge", 0.625, 0.875, 0.2119], ["Ge", 0.875, 0.625, 0.2119], ["Ge", 0.0, 0.25, 0.1695], ["Ge", 0.25, 0.0, 0.1695], ["Ge", 0.0, 0.75, 0.1695], ["Ge", 0.25, 0.5, 0.1695], ["Ge", 0.5, 0.25, 0.1695], ["Ge", 0.75, 0.0, 0.1695], ["Ge", 0.5, 0.75, 0.1695], ["Ge", 0.75, 0.5, 0.1695], ["Ge", 0.125, 0.125, 0.1271], ["Ge", 0.375, 0.375, 0.1271], ["Ge", 0.125, 0.625, 0.1271], ["Ge", 0.375, 0.875, 0.1271], ["Ge", 0.625, 0.125, 0.1271], ["Ge", 0.875, 0.375, 0.1271], ["Ge", 0.625, 0.625, 0.1271], ["Ge", 0.875, 0.875, 0.1271], ["Ge", 0.0104, 0.9911, 0.0847], ["Ge", 0.2548, 0.2465, 0.082], ["Ge", 0.9991, 0.5042, 0.0856], ["Ge", 0.2534, 0.7469, 0.0839], ["Ge", 0.4878, 0.0093, 0.0812], ["Ge", 0.7535, 0.2439, 0.0881], ["Ge", 0.4988, 0.499, 0.085], ["Ge", 0.7537, 0.7489, 0.0835], ["Ge", 0.1281, 0.3828, 0.045], ["Ge", 0.3522, 0.1419, 0.023], ["Ge", 0.1318, 0.8685, 0.0384], ["Ge", 0.3777, 0.6211, 0.0404], ["Ge", 0.63, 0.3699, 0.0481], ["Ge", 0.8835, 0.1206, 0.0474], ["Ge", 0.6219, 0.8714, 0.0431], ["Ge", 0.8786, 0.626, 0.04], ["Ge", 0.9827, 0.2709, 0.01], ["Ge", 0.2821, 0.9544, 0.993], ["Ge", 0.0199, 0.7302, 0.9951], ["Ge", 0.227, 0.52, 0.0002], ["Ge", 0.5398, 0.2334, 0.0023], ["Ge", 0.7516, 0.0041, 0.0051], ["Ge", 0.5, 0.7497, 0.9976], ["Ge", 0.7686, 0.4708, 0.0064], ["O", 0.1684, 0.6212, 0.641], ["O", 0.4242, 0.5065, 0.5779], ["O", 0.6467, 0.5406, 0.453], ["Si", 0.8691, 0.1438, 0.5189], ["O", 0.6035, 0.1301, 0.4351], ["O", 0.0964, 0.4013, 0.8474], ["O", 0.3727, 0.4044, 0.7196], ["Si", 0.3214, 0.4222, 0.5941], ["O", 0.7933, 0.5545, 0.6278], ["Si", 0.7299, 0.1158, 0.9367], ["O", 0.8675, 0.3587, 0.6669], ["O", 0.4488, 0.9999, 0.4712], ["O", 0.3009, 0.3878, 0.7956], ["O", 0.7329, 0.8254, 0.6221], ["Si", 0.1252, 0.6892, 0.8704], ["Si", 0.5979, 0.5696, 0.932], ["O", 0.2811, 0.0037, 0.6627], ["O", 0.8706, 0.3634, 0.9898], ["Si", 0.3518, 0.1244, 0.6693], ["O", 0.0322, 0.6223, 0.5609], ["O", 0.7256, 0.3682, 0.8985], ["Si", 0.7474, 0.211, 0.783], ["O", 0.9225, 0.5662, 0.7856], ["Si", 0.7688, 0.0404, 0.7103], ["Si", 0.9341, 0.3895, 0.4967], ["O", 0.2902, 0.4532, 0.9583], ["O", 0.8485, 0.1836, 0.9243], ["O", 0.1883, 0.9878, 0.8696], ["Si", 0.263, 0.9041, 0.9009], ["O", 0.1553, 0.4371, 0.6903], ["O", 0.2021, 0.4751, 0.5747], ["O", 0.7869, 0.8127, 0.8942], ["O", 0.328, 0.2858, 0.9041], ["O", 0.8212, 0.7562, 0.7502], ["Si", 0.5312, 0.0847, 0.8118], ["O", 0.39, 0.0847, 0.5479], ["O", 0.147, 0.843, 0.6295], ["O", 0.9608, 0.9647, 0.8956], ["Si", 0.4717, 0.7979, 0.6663], ["Si", 0.7048, 0.7307, 0.8667], ["O", 0.6879, 0.5169, 0.9649], ["O", 0.0976, 0.8906, 0.7438], ["Si", 0.114, 0.5764, 0.6837], ["Si", 0.0541, 0.0372, 0.8695], ["O", 0.4852, 0.3066, 0.9591], ["O", 0.9017, 0.2519, 0.4899], ["O", 0.0573, 0.011, 0.6768], ["O", 0.5936, 0.4214, 0.5221], ["Si", 0.658, 0.4525, 0.7821], ["Si", 0.0589, 0.4894, 0.5699], ["O", 0.6054, 0.873, 0.5548], ["O", 0.3997, 0.8583, 0.982], ["O", 0.037, 0.1944, 0.9679], ["Si", 0.4755, 0.8688, 0.8521], ["O", 0.3476, 0.7445, 0.6529], ["Si", 0.6183, 0.7533, 0.525], ["O", 0.9991, 0.7579, 0.8717], ["O", 0.33, 0.2952, 0.5713], ["O", 0.6595, 0.0449, 0.6024], ["Si", 0.5168, 0.9918, 0.7214], ["O", 0.8754, 0.2171, 0.8031], ["O", 0.335, 0.2641, 0.4605], ["Si", 0.6308, 0.9033, 0.6031], ["Si", 0.0121, 0.9765, 0.7215], ["O", 0.5461, 0.229, 0.5709], ["O", 0.8724, 0.9428, 0.7085], ["O", 0.9291, 0.9518, 0.5957], ["Si", 0.7615, 0.4741, 0.8716], ["O", 0.7622, 0.7002, 0.8247], ["Si", 0.9821, 0.2304, 0.9252], ["La", 0.6289, 0.4993, 0.5847], ["La", 0.894, 0.7614, 0.5778], ["O", 0.7235, 0.2696, 0.6154], ["O", 0.3422, 0.5927, 0.7641], ["O", 0.135, 0.1445, 0.438], ["O", 0.2656, 0.229, 0.6837], ["O", 0.1274, 0.6259, 0.9804], ["O", 0.6231, 0.1315, 0.9083], ["O", 0.8285, 0.0309, 0.4936], ["O", 0.6952, 0.6607, 0.5506], ["O", 0.4599, 0.1043, 0.6992], ["O", 0.5142, 0.027, 0.7674], ["Si", 0.2816, 0.3714, 0.6851], ["O", 0.1309, 0.0637, 0.6053], ["Si", 0.0266, 0.4608, 0.8832], ["O", 0.7818, 0.1421, 0.6774], ["O", 0.8141, 0.4649, 0.5055], ["O", 0.2803, 0.2367, 0.9843], ["O", 0.7001, 0.6012, 0.8927], ["O", 0.5102, 0.887, 0.629], ["O", 0.6689, 0.7832, 0.4809], ["Si", 0.3845, 0.4598, 0.7654], ["O", 0.4015, 0.9119, 0.8917], ["O", 0.1348, 0.6423, 0.7242], ["O", 0.9694, 0.5695, 0.675], ["La", 0.5415, 0.2986, 0.8818], ["O", 0.1027, 0.5728, 0.8976], ["O", 0.0591, 0.1681, 0.8897], ["O", 0.7036, 0.571, 0.7609], ["O", 0.982, 0.1248, 0.5469], ["O", 0.7505, 0.1801, 0.5438], ["O", 0.987, 0.0982, 0.7456], ["O", 0.8525, 0.8671, 0.4382], ["O", 0.3875, 0.8357, 0.8171], ["O", 0.8975, 0.5074, 0.8683], ["O", 0.6766, 0.1531, 0.9858], ["Si", 0.8124, 0.6516, 0.7816], ["O", 0.2188, 0.7703, 0.8949], ["O", 0.2786, 0.739, 0.5754], ["Si", 0.3395, 0.3204, 0.9503], ["Si", 0.9917, 0.0752, 0.5924], ["Si", 0.0007, 0.161, 0.7885], ["La", 0.7626, 0.7293, 0.6886], ["Si", 0.9028, 0.912, 0.4814], ["O", 0.0314, 0.0613, 0.8227], ["O", 0.0998, 0.2585, 0.7853], ["Si", 0.4104, 0.1822, 0.5811], ["O", 0.9862, 0.4321, 0.4554], ["O", 0.7196, 0.3367, 0.7626], ["O", 0.4118, 0.1562, 0.6272], ["O", 0.3335, 0.4082, 0.6414], ["O", 0.5508, 0.6932, 0.9512], ["Si", 0.1525, 0.9784, 0.6439], ["O", 0.0338, 0.9597, 0.47], ["O", 0.5693, 0.7664, 0.8654], ["Si", 0.6727, 0.173, 0.5837], ["O", 0.5644, 0.9755, 0.8399], ["O", 0.6916, 0.4578, 0.8294], ["O", 0.2793, 0.7702, 0.4759], ["O", 0.4105, 0.4931, 0.4666], ["La", 0.3187, 0.588, 0.5164], ["O", 0.5079, 0.4897, 0.9095], ["O", 0.9931, 0.4378, 0.609], ["O", 0.0261, 0.4026, 0.5328], ["O", 0.7723, 0.9847, 0.9534], ["O", 0.9354, 0.1791, 0.6202], ["La", 0.3612, 0.8926, 0.5254], ["O", 0.4458, 0.8728, 0.7086], ["O", 0.9003, 0.8152, 0.5147], ["La", 0.1038, 0.4885, 0.7824], ["O", 0.6487, 0.9639, 0.7033], ["La", 0.2375, 0.245, 0.8398], ["O", 0.1583, 0.6635, 0.8245], ["Si", 0.2392, 0.7343, 0.6217], ["Si", 0.9042, 0.4799, 0.644], ["Si", 0.6844, 0.4417, 0.4862], ["O", 0.5194, 0.4352, 0.7787], ["La", 0.2543, 0.7728, 0.7699], ["O", 0.137, 0.6164, 0.4423], ["La", 0.4917, 0.2166, 0.4927], ["O", 0.481, 0.7169, 0.5205], ["O", 0.6431, 0.1785, 0.8142], ["Si", 0.8328, 0.2351, 0.6464], ["O", 0.571, 0.7023, 0.6747], ["O", 0.956, 0.7887, 0.9506], ["Si", 0.9254, 0.8282, 0.905], ["O", 0.4251, 0.1625, 0.8285], ["O", 0.7467, 0.1041, 0.752], ["O", 0.684, 0.3117, 0.4646], ["O", 0.0021, 0.3695, 0.9193], ["O", 0.2249, 0.9594, 0.9439]]}, "definitions": "The barrier for holes is the channel's valence edge less the insulator's, and that for electrons is the insulator's conduction edge less the channel's. By our own rule, the glass's valence edge passes over one filled level for every 20 anions, which in oxides usually puts it 0.2 to 0.7 eV under the highest, and with nitrogen can put it further. Its conduction edge passes over up to as many empty levels that are spread over fewer than ten atoms.", "run_times": ["r²SCAN and HSE06 on the channel's crystal in our DFT code (8 atoms): 44 s on 16 vCPUs (Intel Xeon).", "melt, quench and vibrations of the glass with PET-MAD, 6 runs (116 atoms): 2,178 to 2,872 s each on 4 vCPUs (AMD EPYC).", "r²SCAN relaxation of the glass in our DFT code, 6 runs (116 atoms): 149 to 492 s each on 16 vCPUs (AMD EPYC).", "levels of the glass in our DFT code, once with HSE06 and twice with dielectric-dependent PBE0, 6 runs (116 atoms): 288 to 485 s each on 16 vCPUs (AMD EPYC, Intel Xeon).", "melt and quench of the insulator on the channel with PET-MAD, 10 runs (249 atoms): 640 to 3,905 s each on 16 vCPUs (AMD EPYC, Intel Xeon).", "r²SCAN relaxation of the stack in our DFT code, 10 runs (249 atoms): 284 to 682 s each on 16 vCPUs (AMD EPYC, Intel Xeon)."]}